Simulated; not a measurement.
{"series": "Ions by the loss of X from TaH3X (X doubly bound), in the gas", "what_changes": "the ligand X", "about": "These values are gathered from the members' own records, and the series may have further members that aren't given here. A pair of members is compared in the methods that have both. The methods disagree on it if two put it in opposite orders, each by more than any stated margin, and it's otherwise too close to tell if one is within that margin. Signs are counted likewise. A percentage is null where the mean size is within the margin. Agreement between methods doesn't show that they're right.", "quantities": [{"quantity": "the threshold at 0 K of dissociative attachment, with the electron on what is lost, in eV", "methods_and_checks": ["A threshold is the least energy that an electron has to bring for the parts at rest, with no barrier or resonance calculated, and a negative one means that the step gives out energy. Single points in PySCF, in a triple-zeta basis with diffuse functions (quadruple zeta for CCSD(T)), on ωB97X-D3(BJ) structures, with a shared spin–orbit shift and, unless the value is vertical, zero-point energy. A member may never have been made. Each ion has the lowest form that any start reached. Other isomers weren't searched for, and may lie lower. Thresholds of attachment aren't checked against measurements."], "members": [{"member": "e⁻ + Ta(NEt)H3 → TaH3 + NEt⁻ (X = NEt, ethylimido)", "note": "In the reference determinant of CCSD(T), NEt⁻ is a mixture of spins (⟨S²⟩ is 1.16, against 0.75 for a pure doublet), which makes CCSD(T) less sure.", "ωB97M-V": 6.22, "PBE0-D3(BJ)": 6.21, "r²SCAN-D4": 6.14, "B2GP-PLYP-D3(BJ)": 6.68, "CCSD(T)": 6.53}, {"member": "e⁻ + Ta(NtBu)H3 → TaH3 + NtBu⁻ (X = NtBu, tert-butylimido)", "ωB97M-V": 6.23, "PBE0-D3(BJ)": 6.27, "r²SCAN-D4": 6.2, "B2GP-PLYP-D3(BJ)": 6.75, "CCSD(T)": 6.5}], "agreement": {"margin": 0.05, "all methods": {"on_each_member's_sign": {"agree": 2, "disagree": 0}, "on_each_pair's_order": {"agree": 0, "disagree": 0, "too_close_to_tell": 1}}, "PBE0-D3(BJ) against ωB97M-V": {"on_each_member's_sign": {"agree": 2, "disagree": 0}, "on_each_pair's_order": {"agree": 0, "disagree": 0, "too_close_to_tell": 1}, "mean_difference": 0.015, "mean_absolute_difference_as_percent_of_the_mean_size": 0.4, "mean_absolute_difference_in_changes_between_members_as_percent_of_their_mean_size": null}, "r²SCAN-D4 against ωB97M-V": {"on_each_member's_sign": {"agree": 2, "disagree": 0}, "on_each_pair's_order": {"agree": 0, "disagree": 0, "too_close_to_tell": 1}, "mean_difference": -0.055, "mean_absolute_difference_as_percent_of_the_mean_size": 0.9, "mean_absolute_difference_in_changes_between_members_as_percent_of_their_mean_size": null}, "B2GP-PLYP-D3(BJ) against ωB97M-V": {"on_each_member's_sign": {"agree": 2, "disagree": 0}, "on_each_pair's_order": {"agree": 0, "disagree": 0, "too_close_to_tell": 1}, "mean_difference": 0.49, "mean_absolute_difference_as_percent_of_the_mean_size": 7.9, "mean_absolute_difference_in_changes_between_members_as_percent_of_their_mean_size": null}, "CCSD(T) against ωB97M-V": {"on_each_member's_sign": {"agree": 2, "disagree": 0}, "on_each_pair's_order": {"agree": 0, "disagree": 0, "too_close_to_tell": 1}, "mean_difference": 0.29, "mean_absolute_difference_as_percent_of_the_mean_size": 4.7, "mean_absolute_difference_in_changes_between_members_as_percent_of_their_mean_size": null}}}, {"quantity": "the threshold at 0 K of dissociative ionisation, in eV", "methods_and_checks": ["A threshold is the least energy that an electron has to bring for the parts at rest, with no barrier or resonance calculated, and a negative one means that the step gives out energy. Single points in PySCF, in a triple-zeta basis with diffuse functions (quadruple zeta for CCSD(T)), on ωB97X-D3(BJ) structures, with a shared spin–orbit shift and, unless the value is vertical, zero-point energy. A member may never have been made. Each ion has the lowest form that any start reached. Other isomers weren't searched for, and may lie lower. The check that follows covers only the members that are marked as within it. On 16 measured thresholds of dissociative ionisation (of halomethanes, three hydrides and three carbonyls), ωB97M-V is off by a mean of 0.25 eV (2.1%), which passes the limit of 3% that was set beforehand, as do its trends."], "members": [{"member": "e⁻ + Ta(NEt)H3 → TaH3⁺ + NEt + 2 e⁻ (X = NEt, ethylimido)", "ωB97M-V": 14.18, "PBE0-D3(BJ)": 14.2, "r²SCAN-D4": 14.25, "B2GP-PLYP-D3(BJ)": 14.59, "CCSD(T)": 14.5}, {"member": "e⁻ + Ta(NtBu)H3 → TaH3⁺ + NtBu + 2 e⁻ (X = NtBu, tert-butylimido)", "ωB97M-V": 14.25, "PBE0-D3(BJ)": 14.27, "r²SCAN-D4": 14.31, "B2GP-PLYP-D3(BJ)": 14.7, "CCSD(T)": 14.58}], "agreement": {"margin": 0.05, "all methods": {"on_each_member's_sign": {"agree": 2, "disagree": 0}, "on_each_pair's_order": {"agree": 1, "disagree": 0}}, "PBE0-D3(BJ) against ωB97M-V": {"on_each_member's_sign": {"agree": 2, "disagree": 0}, "on_each_pair's_order": {"agree": 1, "disagree": 0}, "mean_difference": 0.02, "mean_absolute_difference_as_percent_of_the_mean_size": 0.1, "mean_absolute_difference_in_changes_between_members_as_percent_of_their_mean_size": 0.0}, "r²SCAN-D4 against ωB97M-V": {"on_each_member's_sign": {"agree": 2, "disagree": 0}, "on_each_pair's_order": {"agree": 1, "disagree": 0}, "mean_difference": 0.065, "mean_absolute_difference_as_percent_of_the_mean_size": 0.5, "mean_absolute_difference_in_changes_between_members_as_percent_of_their_mean_size": 14.3}, "B2GP-PLYP-D3(BJ) against ωB97M-V": {"on_each_member's_sign": {"agree": 2, "disagree": 0}, "on_each_pair's_order": {"agree": 1, "disagree": 0}, "mean_difference": 0.43, "mean_absolute_difference_as_percent_of_the_mean_size": 3.0, "mean_absolute_difference_in_changes_between_members_as_percent_of_their_mean_size": 57.1}, "CCSD(T) against ωB97M-V": {"on_each_member's_sign": {"agree": 2, "disagree": 0}, "on_each_pair's_order": {"agree": 1, "disagree": 0}, "mean_difference": 0.325, "mean_absolute_difference_as_percent_of_the_mean_size": 2.3, "mean_absolute_difference_in_changes_between_members_as_percent_of_their_mean_size": 14.3}}}, {"quantity": "the threshold at 0 K of dissociative attachment, with the electron on what remains, in eV", "methods_and_checks": ["A threshold is the least energy that an electron has to bring for the parts at rest, with no barrier or resonance calculated, and a negative one means that the step gives out energy. Single points in PySCF, in a triple-zeta basis with diffuse functions (quadruple zeta for CCSD(T)), on ωB97X-D3(BJ) structures, with a shared spin–orbit shift and, unless the value is vertical, zero-point energy. A member may never have been made. Each ion has the lowest form that any start reached. Other isomers weren't searched for, and may lie lower. Thresholds of attachment aren't checked against measurements."], "members": [{"member": "e⁻ + Ta(NEt)H3 → TaH3⁻ + NEt (X = NEt, ethylimido)", "ωB97M-V": 5.59, "PBE0-D3(BJ)": 5.47, "r²SCAN-D4": 5.45, "B2GP-PLYP-D3(BJ)": 6.12, "CCSD(T)": 5.88}, {"member": "e⁻ + Ta(NtBu)H3 → TaH3⁻ + NtBu (X = NtBu, tert-butylimido)", "ωB97M-V": 5.66, "PBE0-D3(BJ)": 5.54, "r²SCAN-D4": 5.52, "B2GP-PLYP-D3(BJ)": 6.23, "CCSD(T)": 5.96}], "agreement": {"margin": 0.05, "all methods": {"on_each_member's_sign": {"agree": 2, "disagree": 0}, "on_each_pair's_order": {"agree": 1, "disagree": 0}}, "PBE0-D3(BJ) against ωB97M-V": {"on_each_member's_sign": {"agree": 2, "disagree": 0}, "on_each_pair's_order": {"agree": 1, "disagree": 0}, "mean_difference": -0.12, "mean_absolute_difference_as_percent_of_the_mean_size": 2.1, "mean_absolute_difference_in_changes_between_members_as_percent_of_their_mean_size": 0.0}, "r²SCAN-D4 against ωB97M-V": {"on_each_member's_sign": {"agree": 2, "disagree": 0}, "on_each_pair's_order": {"agree": 1, "disagree": 0}, "mean_difference": -0.14, "mean_absolute_difference_as_percent_of_the_mean_size": 2.5, "mean_absolute_difference_in_changes_between_members_as_percent_of_their_mean_size": 0.0}, "B2GP-PLYP-D3(BJ) against ωB97M-V": {"on_each_member's_sign": {"agree": 2, "disagree": 0}, "on_each_pair's_order": {"agree": 1, "disagree": 0}, "mean_difference": 0.55, "mean_absolute_difference_as_percent_of_the_mean_size": 9.8, "mean_absolute_difference_in_changes_between_members_as_percent_of_their_mean_size": 57.1}, "CCSD(T) against ωB97M-V": {"on_each_member's_sign": {"agree": 2, "disagree": 0}, "on_each_pair's_order": {"agree": 1, "disagree": 0}, "mean_difference": 0.295, "mean_absolute_difference_as_percent_of_the_mean_size": 5.2, "mean_absolute_difference_in_changes_between_members_as_percent_of_their_mean_size": 14.3}}}]}